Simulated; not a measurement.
{"formula": "SrPb2Br6", "space_group": "R-3m", "property": "refractive index and optical absorption", "method": {"name": "r²SCAN with spin–orbit coupling, by independent particles, with the shift that would give HSE06's gap without the coupling, and without excitons, local fields or phonons", "program": "dft", "known_error": "In our tests it missed 15 measured gaps of compounds of Tl, Pb or Bi by 0.4 eV on average, mostly too low, and eight refractive indices were 4% too high."}, "notes": ["Each transition is smeared by 0.1 eV, which limits how well an onset is placed.", "Local fields would lower the index and the absorption most for light polarised perpendicular to its layers. In our tests on four layered semiconductors, that index less the one within the layers was 0.2 to 0.6 too high, so a large birefringence may be half the real one, and a small one many times too small or of the wrong sign.", "If this is a halide perovskite, its gap with the coupling is far too narrow: in our tests by 0.5 eV with germanium, and in static cubic cells by 1.1 to 2.1 with tin and 1.5 with lead.", "The remaining notes are on the crystal's structure and ground state.", "Without spin–orbit coupling, the gap in r²SCAN+rVV10 of a halide of Tl or Pb is typically about 10% too narrow.", "With spin–orbit coupling a gap in r²SCAN+rVV10 is usually too narrow, so it needn't be nearer the real one than the gap without."], "values": {"refractive_index_at_long_wavelengths": 2.08, "electronic_permittivity": 4.35, "refractive_index_at_589_nm": 2.2, "refractive_index_at_589_nm_by_polarisation": {"across c": 2.24, "along c": 2.11}, "birefringence_at_long_wavelengths": 0.101, "birefringence_at_589_nm": 0.125, "abbe_number": 12, "onset_of_direct_absorption_at_1_per_μm_eV": 3.03, "onset_above_band_gap_eV": 0.24, "onset_of_direct_absorption_at_10_per_μm_eV": 3.61, "direct_absorption_at_589_nm_per_μm": 0, "efficiency_of_an_ideal_solar_cell_0.5_μm_thick_by_direct_absorption_percent": 3.8}, "structure": {"cell": {"a": 4.469, "c": 55.456}, "sites": [["Sr", "3a", 0, 0, 0], ["Pb", "6c", 0, 0, 0.4444], ["Br", "6c", 0, 0, 0.0818], ["Br", "6c", 0, 0, 0.1929], ["Br", "6c", 0, 0, 0.3045]], "relaxed_in": "r²SCAN+rVV10", "starting_structure": "a calculated one, made by putting other elements into a structure from the Materials Project or the Crystallography Open Database and relaxing it with the learned potential PET-OMat"}, "ground_state": {"method": "r²SCAN+rVV10", "program": "dft", "energy_above_hull_meV_per_atom": 49, "magnetic_order": "none"}, "notes_on_the_results": {"notes": ["Every transition is moved up by 0.48 eV, which without the coupling would make the least direct gap 3.54 eV, as in HSE06. The coupling narrows r²SCAN's least direct gap by 0.56 eV, to 2.49 eV, which the shift makes 2.97 eV. It narrows r²SCAN's band gap by 0.54 eV, and the same change turns the 3.33 eV in HSE06 into 2.79 eV.", "Some polarisation reaches 1 per μm at 3.02 eV, and at 3.10 eV all of them do, a spread of 0.09 eV. By axis, it is first reached at 3.02 eV across c and 3.10 eV along c.", "Up to 10 eV, the mean ε₂, smoothed by 0.1 eV, has peaks of 5.1 at 4.3 eV, 5.3 at 5.1 eV and 6.0 at 6.5 eV.", "Sunlight (AM1.5G) offers 3.2 mA/cm² above the band gap of 2.79 eV, of which a film 500 nm thick on a mirror, with no reflection at its front, absorbs 1.7 by direct transitions. With only the radiative loss of a perfect absorber with that gap, a film's efficiency would be 3.8%.", "Without the coupling, by the same functional and shift, absorption would reach 1 per μm at 3.87 eV, which is 0.54 eV above its band gap of 3.33 eV; the spread between polarisations would be 0.48 eV; the index at 589 nm would be 2.12; the Abbe number would be 17.4; a film's efficiency would be 0.5%.", "The remaining notes are on the crystal's structure and ground state.", "Another structure of this formula, one from Alexandria in space group C2/m, lies 20 meV per atom below the crystal."]}, "run_times": {"this_property": ["r²SCAN single point, 2 runs (9 atoms): 4 s (25 k-points) and 8 s (169 k-points) on 4 vCPUs (Intel Xeon).", "r²SCAN single point with band energies, 2 runs (9 atoms, 25 k-points): 8 s (bands at 18 k-points) and 10 s (bands at 36 k-points) on 4 vCPUs (Intel Xeon).", "HSE06 single point with band energies (9 atoms, 25 k-points, bands at 4 k-points): 21 s on 16 vCPUs (Intel Xeon).", "r²SCAN+SOC single point with band energies (9 atoms, 25 k-points, with a search for the band edges over many further k-points): 6 s on 16 vCPUs (Intel Xeon).", "r²SCAN+SOC single point with independent-particle optics (9 atoms, 64 k-points, 4,096-point k-mesh for the optics, 200 bands): 4.7 min on 16 vCPUs (AMD EPYC).", "r²SCAN single point with independent-particle optics (9 atoms, 64 k-points, 4,096-point k-mesh for the optics, 100 bands): 82 s on 16 vCPUs (Intel Xeon).", "r²SCAN single point with independent-particle optics (9 atoms, 64 k-points, 100 bands, k·p interpolation between the k-points): 49 s on 4 vCPUs (Intel Xeon).", "Together these used 1.8 vCPU-hours."]}}